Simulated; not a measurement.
{"what": "Modifying a surface, as before an etch: added HF, on hydroxylated wurtzite ZnO(0001), with 5.6 bridging OH per nm²", "coverage": "6 HF molecules in the cell, which is 5.5 per nm², or 1/2 for each (1×1) cell of the unreconstructed face", "series": "The coverage changes, through 1, 2, 4, 6 and 8 in the cell.", "method": "Plane-wave PAW DFT in our DFT code, with a smooth cutoff centred on 570 eV, a Γ-centred 2×2 mesh, a dipole correction, and Gaussian smearing of 0.02 eV, extrapolated to zero. Slabs and gases were relaxed in r²SCAN+rVV10. RPBE, rev-vdW-DF2 and HSE06 are single points on the r²SCAN+rVV10 structures and lattice, and of those only rev-vdW-DF2 has dispersion. The cell keeps the untreated lattice, so a modified layer can be strained. Energies have no zero-point, thermal or spin–orbit terms, and none is a barrier. Each slab's energy had a search for lower electronic states, spin-polarised ones included (a lighter one in HSE06). Each gas is the lowest of a few shapes, in each functional's own lowest spin, which needn't be the measured ground state.", "starting_surface": "Zn₄₈H₁₂O₅₄, over 108.1 Å². The slab was cut from the bulk crystal, with 4 bilayers, of which the lowest 2 are held. It has one OH for every two top Zn, at places that were sought with the learned potential PET-MAD and ranked in r²SCAN+rVV10. Its back has H on half of the O, which fills its bands. The slab is undoped, so the field of the crystal's spontaneous polarisation isn't screened by carriers.", "search": "Basin hopping with short anneals, on the learned potentials PET-MAD-XS and PET-MAD-S (1.6), which have no spin, tried 14,754 structures, with the added atoms on the surface, in its bonds and beneath it. From the lowest, 200 more were tried on another learned potential. The lowest structures with other added elements were also tried here, first on a learned potential. The surface's own atoms could move, but none was added or lost. A structure didn't count if a molecule had come off (but for a hydride that hydrogen bonds hold), if two like added atoms had bonded, if one lay among the held atoms, or if it stood over 6 Å above the starting top. DFT calculated 20 of them and relaxed 14, with PET-MAD-S choosing the optimiser's steps. The lowest in this cell needn't be the real surface's form, nor one that it can reach.", "known_errors": "This surface's values haven't been checked against measurements. On elemental metals, r²SCAN+rVV10 overbound 14 measured adatoms by a mean 12% of their bonds (0.41 eV), and RPBE erred by 5%. Against nine measured enthalpies of reactions among main-group gases, the bare electronic energies were off by a mean 2% (0.16 eV) in r²SCAN+rVV10, 8% in RPBE, 5% in rev-vdW-DF2 and 2% in HSE06. Against four of tungsten's fluorides, which also lack spin–orbit coupling, r²SCAN+rVV10 overbound by a mean 7% (0.9 eV). Removal energies haven't been checked against measurements, and aren't etch rates. They can jump by several eV between coverages, with how well the hole heals. Of about 1,600 whose remaining atoms another calculation also reached, a fifth were over 10% lower with the rest in its lowest known form. RPBE's removal energies can be far below the others'. In one test each on Si, TiN and HfO₂, relaxing the slabs in RPBE at its own volume raised them by 1, 5 and 19% (up to 0.65 eV), which closed under a fifth of that difference. A second search, twice as hard and from another seed, ended over 0.05 eV a cell above or below the first in 3 of 78 plain overlayers, and in 33 of 76 rebuilt layers. Those 33 differed by a median 3% of the mean reaction energy (0.04 eV), and four by over 10%. On the same structures and one k-point, VASP differed from our DFT code by a mean 0.7% in both 173 reaction energies (0.01 eV) and 100 removal energies (0.03 eV). Lower structures can still have been missed. A rebuilt layer's shift of levels depends on the structure that its search ended in, which all the methods share. In 76 such layers a second search moved it by a mean 22% (0.24 eV) in r²SCAN+rVV10, and by up to 2 eV, with a change of sign. It moved 78 plain overlayers' shifts by a mean 4%, and seven of those by 0.05 to 0.5 eV.", "lowest_structure_in_r²SCAN+rVV10": "Back bonds broken in the cell: 12 (12 of them to the starting surface's bridging OH, NHₓ or F). Added atoms that lie beneath a neighbour, other than H on N, O or a halogen: 0. Still whole: 0 of the 6 HF. Formed, and still on the surface: 6 H₂O (6 bonded to an atom of the surface).", "reaction_energies_eV (negative is downhill)": [{"reaction": "HF(g) → HF(surface, split or whole)", "mean_from_the_starting_surface": {"r²SCAN+rVV10": -1.65, "RPBE": -1.15, "rev-vdW-DF2": -1.49, "HSE06": -1.45}, "methods_on_its_sign": "they agree", "mean_from_4_to_6_in_the_cell": {"r²SCAN+rVV10": -1.52, "RPBE": -1.03, "rev-vdW-DF2": -1.38, "HSE06": -1.32}}], "taking_off_an_atom": {"about": "The energy to take one atom of the surface into the gas, alone or with ligands from within 5 Å. PET-MAD-S ranked up to 12 unlike atoms that have enough within that reach, mostly with only their own and the nearest others, and DFT relaxed what the easiest of those left behind. That had no further search, so each value is an upper bound on its reaction's energy in this cell. A lone atom was taken from a modified site. Bonds and moves are net changes, since a like atom can drop into the hole. Only these products were tried.", "from_this_surface": [{"leaves_as": "ZnF₂(g)", "its_unpaired_electrons_in_r²SCAN+rVV10": 0, "energy_eV": {"r²SCAN+rVV10": 4.4, "RPBE": 2.73, "rev-vdW-DF2": 3.82, "HSE06": 3.68}, "methods_on_the_sign": "they agree", "bonds_cut": {"Zn–O": 3, "Zn–F": 1}, "its_ligands": "It had 1 of its 2 ligands, and took 1 from other atoms.", "atoms_tried": 6, "largest_move_of_the_rest_Å": 2.57}, {"leaves_as": "H₂O(g)", "its_unpaired_electrons_in_r²SCAN+rVV10": 0, "energy_eV": {"r²SCAN+rVV10": 1.35, "RPBE": 0.9, "rev-vdW-DF2": 1.34, "HSE06": 1.18}, "methods_on_the_sign": "they agree", "bonds_cut": {"Zn–O": 1}, "net_bonds_gained_by_the_rest": {"Zn–F": 4}, "its_ligands": "It had 2 of its 2 ligands already.", "atoms_tried": 9, "largest_move_of_the_rest_Å": 1.25}]}, "the_modified_layer": {"about": "All in r²SCAN+rVV10, as means over each group. For the surface's own atoms, two numbers are the values before and after the modification. Bonds are judged by distance. A back bond joins two of the starting surface's atoms, other than H and terminal groups, and counts as broken once it's 25% longer or another atom has gone into it. ICOHP (more negative for a stronger covalent bond, and not a bond energy) and the bond order ICOBI come from our DFT code's own, still provisional projection, and compare only between bonds of the same elements. Bader's charges are left out where their basins are in doubt. Löwdin's depend on the projection, and show only trends.", "added_atoms": [{"atoms": "6 F, bonded to 1 Zn", "height_over_those_Å": 1.84, "Bader_charge_e": -0.78, "Löwdin_charge_e": -0.67, "F–Zn": {"length_Å": 1.911, "ICOHP_eV": -1.82, "ICOBI": 0.21}}, {"atoms": "6 H, bonded to 1 O", "height_over_those_Å": 0.18, "Bader_charge_e": 0.65, "Löwdin_charge_e": 0.41, "H–O": {"length_Å": 0.989, "ICOHP_eV": -9.04, "ICOBI": 0.71}}], "lowest_and_highest_added_atom_over_the_starting_top_Å": [-0.43, -0.09], "mean_distance_to_the_nearest_like_added_atom_Å": {"F": 3.22, "H": 2.79}, "the_surface's_atoms": [{"atoms": "6 O, bonded to 1 H of the added atoms", "rise_Å": 0.66, "Bader_charge_e": [-1.25, -1.25], "change_of_Löwdin_charge_e": 0.24, "back_bonds_an_atom": {"before": 3.0, "kept": 1.0, "broken": 2.0}, "kept_back_bonds": {"to": "Zn", "length_Å": [2.166, 1.99], "ICOHP_eV": [-1.35, -1.89], "ICOBI": [0.18, 0.233]}}, {"atoms": "6 Zn, bonded to 1 F of the added atoms", "rise_Å": 0.03, "Bader_charge_e": [1.3, 1.33], "change_of_Löwdin_charge_e": 0.03, "back_bonds_an_atom": {"before": 4.3, "kept": 3.0, "broken": 1.3}, "kept_back_bonds": {"to": "O", "length_Å": [1.972, 1.971], "ICOHP_eV": [-2.01, -2.02], "ICOBI": [0.26, 0.256]}}], "broken_back_bonds_in_the_cell": 12}, "levels_eV": {"about": "The edges are the highest filled and lowest empty levels on the mesh, from the vacuum over the top face. The whole slab's are often states of its untreated back, so the upper half's take only levels with a third or more of their weight above about the starting slab's middle, and can jump by 1 eV or more as a level crosses that share. They are a thin slab's, which may be surface states, and aren't the bulk's ionisation energy or electron affinity.", "edges": {"r²SCAN+rVV10": {"before": {"whole_slab": [-4.23, -2.66], "upper_half": [-4.23, -2.66]}, "after": {"whole_slab": [-7.37, -5.66], "upper_half": [-7.37, -5.66]}}, "HSE06": {"before": {"whole_slab": [-5.0, -2.15], "upper_half": [-5.0, -2.15]}, "after": {"whole_slab": [-8.36, -5.35], "upper_half": [-8.36, -5.35]}}}, "rise_of_the_vacuum_level_over_the_held_atoms'_potential": {"r²SCAN+rVV10": 3.13, "RPBE": 2.98, "rev-vdW-DF2": 2.96, "HSE06": 3.35}}, "other_structures": {"others_that_r²SCAN+rVV10_relaxed_to_within_0.01_to_0.2_eV_a_cell": 7}, "structure": {"about": "Relaxed in r²SCAN+rVV10, in Cartesian Å, and without its 78 deepest atoms.", "cell": [[11.174, 0.0, 0.0], [-5.587, 9.677, 0.0], [0.0, 0.0, 31.0]], "added": ["H 0.54 2.74 13.57", "H 6.13 2.75 13.56", "H 5.36 8.69 13.56", "H -0.23 8.70 13.56", "H 8.12 3.87 13.51", "H 2.53 3.87 13.51", "F 0.94 4.33 13.29", "F 6.52 4.33 13.29", "F 9.77 0.14 13.27", "F 4.18 0.14 13.27", "F 4.16 6.17 13.23", "F -1.43 6.17 13.23"], "others": ["H 5.31 1.35 13.57", "H -0.28 1.34 13.57", "H -0.15 7.16 13.55", "H 5.43 7.16 13.55", "H 3.91 4.57 13.47", "H -1.68 4.57 13.47", "O 6.01 7.96 13.41", "O 0.42 7.96 13.41", "O 0.58 1.78 13.35", "O 6.16 1.78 13.35", "O -2.10 3.69 13.34", "O 3.49 3.69 13.34", "Zn 0.82 8.01 11.47", "Zn 6.40 8.01 11.47", "Zn 3.65 9.66 11.44", "Zn -1.94 9.66 11.44", "Zn 0.83 4.78 11.43", "Zn 6.42 4.78 11.43", "Zn 9.24 3.21 11.40", "Zn 3.65 3.21 11.40", "Zn -1.92 6.42 11.40", "Zn 3.67 6.42 11.40", "Zn 6.42 1.59 11.39", "Zn 0.83 1.59 11.39", "O 1.77 9.63 10.87", "O -3.81 9.63 10.87", "O 1.78 6.41 10.86", "O 7.37 6.41 10.86", "O 7.38 3.17 10.77", "O 1.80 3.17 10.77", "O 10.14 1.61 10.75", "O 4.55 1.61 10.75", "O -1.04 8.05 10.75", "O 4.55 8.05 10.75", "O 4.60 4.80 10.72", "O -0.99 4.80 10.72"]}, "run_times": ["r²SCAN+rVV10 relaxation of the starting surface in our DFT code, with other functionals' single points (114 atoms): 723 s on 16 vCPUs (AMD EPYC).", "r²SCAN+rVV10 relaxations of a gas in our DFT code, with other functionals' single points, 3 runs (2 to 3 atoms): 800 to 1,851 s each on 8 vCPUs (AMD EPYC, Intel Xeon).", "r²SCAN+rVV10 relaxations with the treatment undone, in our DFT code (114 atoms): 137 s on 16 vCPUs (AMD EPYC).", "HSE06 single points in our DFT code, from r²SCAN+rVV10's states, 2 runs (114 to 126 atoms): 49 to 78 s each on one H200.", "basin hopping on the learned potentials PET-MAD-XS and PET-MAD-S (1.6), 2 runs (126 atoms): 4,133 to 4,328 s each on 16 vCPUs (AMD EPYC).", "random changes to structures, with no calculation: 8 s on 4 vCPUs (Intel Xeon).", "relaxations with a learned potential, and not DFT, 2 runs (126 atoms): 2 to 23 s each on one shared H100.", "r²SCAN+rVV10 relaxations of a coverage's candidates in our DFT code, with other functionals' single points (126 atoms): 1,664 s on 16 vCPUs (AMD EPYC).", "r²SCAN+rVV10 relaxations of the surfaces that products leave behind, in our DFT code, with other functionals' single points (123 atoms): 1,090 s on 16 vCPUs (AMD EPYC)."]}